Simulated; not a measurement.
{"series": "Core levels after adsorption of the β-diketones on hydroxylated monoclinic HfO₂(-111), with 2.3 terminal OH and 2.3 bridging OH per nm²", "what_changes": "the end groups", "about": "These values are gathered from the members' own records, and the series may have further members that aren't given here. A pair of members is compared in the methods that have both. The methods disagree on it if two put it in opposite orders, each by more than any stated margin, and it's otherwise too close to tell if one is within that margin. Signs are counted likewise. A percentage is null where the mean size is within the margin. Agreement between methods doesn't show that they're right.", "quantities": [{"quantity": "O 1s binding energy from the clean face's vacuum level, in eV", "methods_and_checks": ["Plane-wave PAW DFT in VASP 6.6.1, as the difference of total energies with and without a core hole, corrected on a surface for the hole's periodic images. Each functional takes the same structure, which r²SCAN+rVV10 in our DFT code relaxed, mostly from a learned potential's proposal. Each element's binding energies are tied to one measured line, so the functionals' agreement on their size shows little, and it's their changes between members that test them. The runs have a frozen core, and on our test molecules r²SCAN's 2p shifts of Al, Si, P and S were on average 6 to 7% larger than all-electron PySCF's, by up to 0.6 eV, and some metals' were off by as large a share or more. A small shift whose initial- and final-state parts nearly cancel can be off by a larger one. A member with unlike atoms of an element gives the sort that its note names. Unless the quantity names an element, that atom can be of another element from one member to the next, as the one that binds comes first. Outside metals each face has its own zero, its vacuum level, so a change of binding energy between faces includes that of their potentials, and spectra wouldn't show it as it stands. Members can differ in their site and coverage, and their own records have the known errors."], "members": [{"member": "Hacac", "note": "1s of O in Hacac, bonded to H and C, and to Hf of the surface; its sort is unchecked against measurements", "r²SCAN": 537.41, "HSE06": 537.4, "PBEsol": 537.43}, {"member": "Hhfac", "note": "1s of O in Hhfac, bonded to C, and to Hf of the surface; its sort is unchecked against measurements", "r²SCAN": 536.82, "HSE06": 536.75, "PBEsol": 536.83}, {"member": "Hthd", "note": "1s of O in Hthd, bonded to H and C, and to Hf of the surface; its sort is unchecked against measurements", "r²SCAN": 538.94, "HSE06": 538.91, "PBEsol": 538.86}], "agreement": {"margin": 0.1, "all methods": {"on_each_member's_sign": {"agree": 3, "disagree": 0}, "on_each_pair's_order": {"agree": 3, "disagree": 0}}, "HSE06 against r²SCAN": {"on_each_member's_sign": {"agree": 3, "disagree": 0}, "on_each_pair's_order": {"agree": 3, "disagree": 0}, "mean_difference": -0.0367, "mean_absolute_difference_as_percent_of_the_mean_size": 0.0, "mean_absolute_difference_in_changes_between_members_as_percent_of_their_mean_size": 2.8}, "PBEsol against r²SCAN": {"on_each_member's_sign": {"agree": 3, "disagree": 0}, "on_each_pair's_order": {"agree": 3, "disagree": 0}, "mean_difference": -0.0167, "mean_absolute_difference_as_percent_of_the_mean_size": 0.0, "mean_absolute_difference_in_changes_between_members_as_percent_of_their_mean_size": 4.7}}}, {"quantity": "shift of the named atom's line from the free molecule's, in eV", "methods_and_checks": ["Plane-wave PAW DFT in VASP 6.6.1, as the difference of total energies with and without a core hole, corrected on a surface for the hole's periodic images. Each functional takes the same structure, which r²SCAN+rVV10 in our DFT code relaxed, mostly from a learned potential's proposal. Each element's binding energies are tied to one measured line, so the functionals' agreement on their size shows little, and it's their changes between members that test them. The runs have a frozen core, and on our test molecules r²SCAN's 2p shifts of Al, Si, P and S were on average 6 to 7% larger than all-electron PySCF's, by up to 0.6 eV, and some metals' were off by as large a share or more. A small shift whose initial- and final-state parts nearly cancel can be off by a larger one. A member with unlike atoms of an element gives the sort that its note names. Unless the quantity names an element, that atom can be of another element from one member to the next, as the one that binds comes first. Outside metals each face has its own zero, its vacuum level, so a change of binding energy between faces includes that of their potentials, and spectra wouldn't show it as it stands. Members can differ in their site and coverage, and their own records have the known errors."], "members": [{"member": "Hacac", "note": "1s of O in Hacac, bonded to H and C, and to Hf of the surface; counted from free Hacac's O bonded to H and C; its sort is unchecked against measurements", "r²SCAN": -1.28, "HSE06": -1.26, "PBEsol": -1.29}, {"member": "Hhfac", "note": "1s of F in Hhfac, bonded to C, and to Hf of the surface; counted from free Hhfac's F bonded to C (the one at 694.42 eV in r²SCAN, 1.35 Å from its heavy neighbour); its sort is unchecked against measurements", "r²SCAN": -1.38, "HSE06": -1.42, "PBEsol": -1.46}, {"member": "Hthd", "note": "1s of O in Hthd, bonded to H and C, and to Hf of the surface; counted from free Hthd's O bonded to H and C; its sort is unchecked against measurements", "r²SCAN": 0.63, "HSE06": 0.63, "PBEsol": 0.52}], "agreement": {"margin": 0.1, "all methods": {"on_each_member's_sign": {"agree": 3, "disagree": 0}, "on_each_pair's_order": {"agree": 2, "disagree": 0, "too_close_to_tell": 1}}, "HSE06 against r²SCAN": {"on_each_member's_sign": {"agree": 3, "disagree": 0}, "on_each_pair's_order": {"agree": 2, "disagree": 0, "too_close_to_tell": 1}, "mean_difference": -0.00667, "mean_absolute_difference_as_percent_of_the_mean_size": 1.8, "mean_absolute_difference_in_changes_between_members_as_percent_of_their_mean_size": 3.0}, "PBEsol against r²SCAN": {"on_each_member's_sign": {"agree": 3, "disagree": 0}, "on_each_pair's_order": {"agree": 2, "disagree": 0, "too_close_to_tell": 1}, "mean_difference": -0.0667, "mean_absolute_difference_as_percent_of_the_mean_size": 6.1, "mean_absolute_difference_in_changes_between_members_as_percent_of_their_mean_size": 5.0}}}, {"quantity": "C 1s binding energy from the clean face's vacuum level, in eV", "methods_and_checks": ["Plane-wave PAW DFT in VASP 6.6.1, as the difference of total energies with and without a core hole, corrected on a surface for the hole's periodic images. Each functional takes the same structure, which r²SCAN+rVV10 in our DFT code relaxed, mostly from a learned potential's proposal. Each element's binding energies are tied to one measured line, so the functionals' agreement on their size shows little, and it's their changes between members that test them. The runs have a frozen core, and on our test molecules r²SCAN's 2p shifts of Al, Si, P and S were on average 6 to 7% larger than all-electron PySCF's, by up to 0.6 eV, and some metals' were off by as large a share or more. A small shift whose initial- and final-state parts nearly cancel can be off by a larger one. A member with unlike atoms of an element gives the sort that its note names. Unless the quantity names an element, that atom can be of another element from one member to the next, as the one that binds comes first. Outside metals each face has its own zero, its vacuum level, so a change of binding energy between faces includes that of their potentials, and spectra wouldn't show it as it stands. Members can differ in their site and coverage, and their own records have the known errors."], "members": [{"member": "Hacac", "note": "1s of C in Hacac, bonded to O and 2 C, and to O of the surface; its sort is unchecked against measurements", "r²SCAN": 292.81, "HSE06": 292.96, "PBEsol": 292.82}, {"member": "Hhfac", "note": "1s of C in Hhfac, bonded to O and 2 C, and to O of the surface; its sort is unchecked against measurements", "r²SCAN": 294.12, "HSE06": 294.3, "PBEsol": 294.01}, {"member": "Hthd", "note": "1s of C in Hthd, bonded to O and 2 C; its own record has a doubt; its sort is unchecked against measurements. Its energy was slow to settle, probably as electrons drifted into a level that the hole pulls down, so every functional's value may include some or all of that transfer.", "HSE06": 292.66, "PBEsol": 292.39}]}, {"quantity": "shift from the substrate's own line, of a surface atom that the species has changed, in eV", "methods_and_checks": ["Plane-wave PAW DFT in VASP 6.6.1, as the difference of total energies with and without a core hole, corrected on a surface for the hole's periodic images. Each functional takes the same structure, which r²SCAN+rVV10 in our DFT code relaxed, mostly from a learned potential's proposal. Each element's binding energies are tied to one measured line, so the functionals' agreement on their size shows little, and it's their changes between members that test them. The runs have a frozen core, and on our test molecules r²SCAN's 2p shifts of Al, Si, P and S were on average 6 to 7% larger than all-electron PySCF's, by up to 0.6 eV, and some metals' were off by as large a share or more. A small shift whose initial- and final-state parts nearly cancel can be off by a larger one. A member with unlike atoms of an element gives the sort that its note names. Unless the quantity names an element, that atom can be of another element from one member to the next, as the one that binds comes first. Outside metals each face has its own zero, its vacuum level, so a change of binding energy between faces includes that of their potentials, and spectra wouldn't show it as it stands. Members can differ in their site and coverage, and their own records have the known errors."], "members": [{"member": "Hacac", "note": "4f7/2 of surface Hf bonded to 6 O, and to O of the species; its sort is unchecked against measurements", "r²SCAN": 0.03, "HSE06": 0.04, "PBEsol": 0.03}, {"member": "Hhfac", "note": "4f7/2 of surface Hf bonded to 6 O, and to O of the species; its sort is unchecked against measurements", "r²SCAN": 0.06, "HSE06": 0.07, "PBEsol": 0.04}, {"member": "Hthd", "note": "4f7/2 of surface Hf bonded to 6 O, and to O of the species; its sort is unchecked against measurements", "r²SCAN": 0.14, "HSE06": 0.16, "PBEsol": 0.15}], "agreement": {"margin": 0.1, "all methods": {"on_each_member's_sign": {"agree": 1, "disagree": 0, "too_close_to_tell": 2}, "on_each_pair's_order": {"agree": 1, "disagree": 0, "too_close_to_tell": 2}}, "HSE06 against r²SCAN": {"on_each_member's_sign": {"agree": 1, "disagree": 0, "too_close_to_tell": 2}, "on_each_pair's_order": {"agree": 1, "disagree": 0, "too_close_to_tell": 2}, "mean_difference": 0.0133, "mean_absolute_difference_as_percent_of_the_mean_size": null, "mean_absolute_difference_in_changes_between_members_as_percent_of_their_mean_size": null}, "PBEsol against r²SCAN": {"on_each_member's_sign": {"agree": 1, "disagree": 0, "too_close_to_tell": 2}, "on_each_pair's_order": {"agree": 1, "disagree": 0, "too_close_to_tell": 2}, "mean_difference": -0.00333, "mean_absolute_difference_as_percent_of_the_mean_size": null, "mean_absolute_difference_in_changes_between_members_as_percent_of_their_mean_size": null}}}]}